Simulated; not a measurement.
{"fragment": "Rh(MeCp)(chd)", "formula": "RhC12H15", "covered_by": "CO*, 12 in the cell, or 7.6 a nm²", "abbreviations": {"MeCp": "methylcyclopentadienyl, C6H7", "chd": "1,3-cyclohexadiene, C6H8"}, "face": "Rh(111)", "about": "Part of a network of reactions for the thermal atomic layer deposition of Rh on itself. The slab was cut from the crystal at rev-vdW-DF2's lattice (a = 3.811 Å), and is 6.6 Å thick, with its lowest 50% of atoms held. In rev-vdW-DF2's tests of this slab with Cl, CO and an adatom, a finer k-mesh than the energies' moved an energy of adsorption by up to 0.01 eV (0.6%), a wider cell (where the site was the same) by 0.04 eV (2.1%), and more held layers by 0.06 eV (3.0%), where the percentages are of those energies' mean size. The clean slab has no moment in rev-vdW-DF2, but r²SCAN+rVV10 has a magnetic state that is 3 meV an atom lower, which isn't used.", "method": "Plane-wave PAW DFT in our DFT code. rev-vdW-DF2 made the structures and vibrations, from starts that learned potentials proposed, and r²SCAN+rVV10, optB88-vdW and RPBE are single points on those structures. optB88-vdW is close kin to rev-vdW-DF2, so their agreement shows little. RPBE has no dispersion, so it binds large fragments too weakly, to the slab and to each other. A star marks what is adsorbed. Energies are electronic, with no zero-point energy unless they say so. PET-MAD ran with D3 dispersion. The slab is Rh100, with its lowest 50 atoms held, in a cell of 1.57 nm² by 27.5 Å, with a dipole correction. Its k-mesh is 2×2 shifted for structures and 3×3 for energies, which are extrapolated from a Gaussian smearing of 0.2 eV. Each energy had a search for lower electronic states. rev-vdW-DF2's also tested for a magnet, and the other methods have spin only where it found one. In a bond or a structure the slab's atoms are marked (s) and the layer's (l), and z is from the slab's highest atom under the layer alone. Atoms count as bonded within 1.22 times the sum of their covalent radii plus 0.1 Å, and hollows of different stacking aren't told apart. Wavenumbers are with the slab held still, so by the reduced mass the stretch of a bond to one of its atoms is too low, by up to about half where that atom is much the lighter. The layer is held still too, so the stretch of a heavy atom's bond to one of its light atoms can be several times too low. The layer's copies are spectators, and whatever the equation names is added to them. Every structure has that same count, which stay whole on the slab but are arranged anew, and its energy is taken against the layer alone, as its own search arranged it, which needn't be the lowest way. What is added can squeeze the spectators into the rest of a small cell, which can cost more than on a wide face at this coverage. Only a metal atom that is added, bare or in a complex, may bond to spectators, and not if one of its ligands is their like. Any other bond to one counts as another species, and so as another step. Whether such a layer would form, or last at a process's temperature, isn't tested here.", "the_layer_alone_in_rev-vdW-DF2": {"copies_by_their_bonds": {"C to 3 Rh": 9, "C to 1 Rh": 3}}, "known_errors": ["Against 9 binding energies of H, O and small molecules on Ru, Rh and Ir, derived from measurements, the mean absolute error was 0.33 eV (29% of the mean size) in rev-vdW-DF2, 0.49 (43%) in r²SCAN+rVV10, 0.33 (29%) in optB88-vdW and 0.29 (25%) in RPBE. In rev-vdW-DF2, all of them were too strong. RPBE's error is mostly that of NH₃ and two alkanes, which it binds too weakly or not at all. In rev-vdW-DF2, 7 differences between them of over 0.2 eV (0.61 on average) were 25% off, and 100% had the right sign. So rev-vdW-DF2 missed our pass mark (0.2 eV and 25%, with differences under 50% off and 85% right in sign). Trends between faces are barely tested. No measured case had a halogen, a precursor or a large ligand, or was on Mo or a compound.", "In all 26 whole reactions that were checked against tabulated enthalpies (of metal halides, carbonyls and RuO₄), all four methods put the way from the gaseous precursor to the film too far uphill, by a mean 1.6 to 1.9 eV a molecule (47% to 57% of the mean size). Their spread doesn't show this error, and how it's shared among the steps is unknown.", "That check is of clean faces. Among spectators only two values were checked, water's binding among O on Ru and CO's barrier to burning among O on Rh (with 0.44 of a layer, against the measured 0.5), and the mean absolute error was 0.18 eV (20% of the mean size) in rev-vdW-DF2, 0.33 (37%) in r²SCAN+rVV10, 0.18 (21%) in optB88-vdW and 0.27 (30%) in RPBE. These are too few for a pass.", "A lower arrangement may exist. A fragment that is no step's reactant has seldom had such a start.", "Of 161 random states and tops on covered faces, a search twice as long from another seed found one lower by over 0.1 eV for 29 (18%), by 1.12 eV at most, and only a higher one for 25. It found one for 1 of the 2 that had none.", "In 14 random cases with no spin in the narrower cells, VASP's r²SCAN+rVV10 gave the saddles' heights over their two ends within 0.008 eV of this program's on average (1.0% of their mean size), and 0.04 eV at worst."], "search": "The learned potential PET-MAD relaxed 56 starts, and then 32 changes to the lowest. The starts brought the free molecule down onto the layer or into a hole in it, or took its poses from the clean face, so a lower form may lie behind a barrier. Another learned potential relaxed the lowest again. DFT relaxed 5 of the proposed structures.", "reaction": "Rh(MeCp)(chd)(g) → Rh(MeCp)(chd)*", "its_energy_eV": {"covered": {"rev-vdW-DF2": -2.09, "r²SCAN+rVV10": -2.62, "optB88-vdW": -2.14, "RPBE": 0.84, "range": "3.46 eV, 180% of their mean size (0.53 eV without RPBE)", "signs": "differ, but only by RPBE's"}, "clean": {"rev-vdW-DF2": -1.35, "r²SCAN+rVV10": -1.73, "optB88-vdW": -1.36, "RPBE": 0.51}}, "rise_from_the_clean_face_eV": {"rev-vdW-DF2": -0.74, "r²SCAN+rVV10": -0.89, "optB88-vdW": -0.78, "RPBE": 0.33, "range": "1.22 eV, 178% of their mean size (0.15 eV without RPBE)", "signs": "differ, but only by RPBE's"}, "in_rev-vdW-DF2": {"bonded": "C to 1 Rh (×4)", "bonded_on_the_clean_face": "C to 1 Rh (×4)", "bonds_to_the_slab_Å": {"C7–Rh(s)": [2.35], "C9–Rh(s)": [2.27], "C11–Rh(s)": [2.32], "C13–Rh(s)": [2.27]}, "own_bonds_Å": {"Rh1–C6": 2.24, "C2–C6": 1.49, "Rh1–C7": 2.39, "C6–C7": 1.45, "Rh1–C9": 2.31, "C7–C9": 1.47, "Rh1–C11": 2.22, "C9–C11": 1.47, "Rh1–C13": 2.32, "C6–C13": 1.46, "C11–C13": 1.48, "Rh1–C15": 2.12, "Rh1–C17": 2.12, "C15–C17": 1.44, "Rh1–C19": 2.15, "C17–C19": 1.43, "C19–C21": 1.51, "C21–C24": 1.54, "Rh1–C27": 2.15, "C15–C27": 1.42, "C24–C27": 1.51}, "bader_charge_e": 0.63, "bader_charges_e": {"Rh1": 0.48, "C2": 0.03, "C6": -0.09, "C7": -0.14, "C9": -0.15, "C11": -0.17, "C13": -0.16, "C15": -0.07, "C17": -0.07, "C19": -0.06, "C21": 0.05, "C24": 0.05, "C27": -0.07}, "work_function_eV": {"the_layer_alone": 6.87, "with_it": 5.02}, "wavenumbers_cm-1": "28 36 45 71 88 91 120 133 151 159 201 207 235 273 313 345 353 366 376 431 492 513 517 556 581 596 751 771 788 794 820 823 828 848 867 872 890 910 926 942 943 961 973 989 995 998 1002 1055 1112 1134 1154 1169 1189 1221 1255 1257 1270 1284 1308 1330 1353 1365 1393 1397 1410 1412 1418 1445 1455 2668 2911 2922 2969 2983 2996 3048 3050 3052 3085 3096 3098 3102 3109 3118", "to_the_nearest_spectators_Å": ["H14–O(l) 2.41", "H8–O(l) 2.43", "H14–O(l) 2.53"], "structure_Å": "Rh1 0.00 0.00 4.08; C2 -0.26 -2.94 2.80; H3 0.62 -3.24 3.38; H4 -0.26 -3.62 1.91; H5 -1.19 -3.19 3.34; C6 -0.21 -1.50 2.43; C7 -1.35 -0.63 2.21; H8 -2.36 -0.87 2.54; C9 -0.85 0.75 2.06; H10 -1.44 1.63 2.32; C11 0.62 0.68 2.06; H12 1.29 1.51 2.23; C13 1.01 -0.75 2.13; H14 1.99 -1.08 2.46; C15 -0.60 -0.16 6.11; H16 -1.64 -0.39 6.34; C17 -0.20 1.19 5.82; H18 -0.91 2.01 5.82; C19 1.14 1.33 5.33; H20 1.40 2.29 4.88; C21 2.28 0.50 5.87; H22 3.10 0.53 5.14; H23 2.66 0.99 6.78; C24 1.84 -0.95 6.15; H25 2.43 -1.65 5.54; H26 2.03 -1.23 7.20; C27 0.37 -1.16 5.85; H28 0.03 -2.20 5.85; Rh(s) -1.50 -1.13 -0.09; Rh(s) -0.17 1.19 -0.06; Rh(s) 1.18 -1.13 -0.10; O(l) 3.77 0.54 2.54; O(l) -4.04 0.88 2.60; O(l) 4.09 -2.47 2.63"}, "run_times": ["a search for a fragment's layers with the learned potential PET-MAD (162 atoms): 3,281 s on 16 vCPUs (AMD EPYC).", "anneals by molecular dynamics, and relaxations with a learned potential, and not DFT (124 atoms): 139 s on one shared H100.", "relaxations with a learned potential, and not DFT, 2 runs (124 to 152 atoms): 2 s each on one shared H100.", "rev-vdW-DF2 relaxation of a slab in our DFT code, 9 runs (124 to 152 atoms): 182 to 3,634 s each on 16 vCPUs (AMD EPYC, Intel Xeon).", "rev-vdW-DF2 single point on a slab in our DFT code, with a search for lower electronic states, 4 runs (124 to 152 atoms): 228 to 2,929 s each on 16 vCPUs (AMD EPYC, Intel Xeon).", "a search for a fragment's poses with the learned potential PET-MAD (128 atoms): 1,132 s on 16 vCPUs (AMD EPYC).", "a search for a fragment's poses among spectators with the learned potential PET-MAD (152 atoms): 458 s on 16 vCPUs (Intel Xeon).", "r²SCAN+rVV10 single point on a slab in our DFT code, with a search for lower electronic states, 2 runs (124 to 152 atoms): 570 to 824 s each on 16 vCPUs (AMD EPYC, Intel Xeon).", "optB88-vdW single point on a slab in our DFT code, with a search for lower electronic states, 2 runs (124 to 152 atoms): 193 to 244 s each on 16 vCPUs (AMD EPYC).", "RPBE single point on a slab in our DFT code, with a search for lower electronic states, 2 runs (124 to 152 atoms): 138 to 174 s each on 16 vCPUs (AMD EPYC, Intel Xeon).", "rev-vdW-DF2 force constants of an adsorbate by finite differences in our DFT code, 5 runs (152 atoms): 1,401 to 6,519 s each on 16 vCPUs (AMD EPYC, Intel Xeon)."]}